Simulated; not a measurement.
{"material": "amorphous SiO₂/largely crystalline HfO₂ with an oxide layer of 75% Tm and 25% Po", "family": "dipole layers between amorphous silica and largely crystalline hafnia", "design": {"dopant": "Po", "codopant": "Tm", "share": 75}, "added_cations_1e14_per_cm2": {"Po": 1.81, "Tm": 5.44}, "method": "Learned potentials made this structure. NEP89 quenched the two films, and PET-MAD relaxed them, and then, with every mass set to 25 u, melted the middle of the stack at 5000 K, held it at 3200 K for 4.5 ps, cooled it to 1400 K in 9 ps and then to 100 K, and relaxed it. r²SCAN in our DFT code at 500 eV (PAW, Γ point, dipole correction) then relaxed it for up to 12 steps, towards 0.12 eV/Å. Atoms tagged 0 stayed where the potentials put them, and those tagged 2 moved as one body. The undoped stacks' and crystalline oxides' values were calculated beforehand in our DFT code, with the same PAW files. A threshold shift is the vacuum step of a blank, which is the same stack with a layer of HfO₂, less this stack's. The learned potential is poor for open 4f shells, so it melted Lu in place of Tm, and only the DFT relaxation tells the two apart. There Tm is trivalent, with its 4f electrons held in the core, so their levels are left out of the gap.", "check_against_measurements": "This method missed its check: for six elements, differences between mean shifts were 0.32 V off, where 0.25 was allowed and predicting no change gives 0.44. That supports a large change's direction, and not its size. The other quantities are unchecked. No measured shift was compared for Po. No measured shift was compared for Tm.", "limits": "There is no silicon channel, gate metal or fixed charge, and the layer was put at the interface by hand. The potentials have no explicit long-range electrostatics. PET-MAD's energies favour large dipoles more than r²SCAN's do, so it probably exaggerates differences between layers. The slab's free faces can set its gap. The melt's height is fixed by an assumed volume for each oxide, which the added thickness mostly repeats.", "note": "This is one small glass. Its step scatters from glass to glass by 0.6 to 1.2 V, depending on the layer, so only the mean of many is a prediction. A state's shares are as our DFT code divides it among the atoms, and another division would give other shares.", "caution": "Some of these results are doubtful; see the notes after them.", "zero_of_the_shifts": "The blank only adds HfO₂ to HfO₂, which should shift nothing, yet its vacuum step lies 0.26 ± 0.05 V from that of the stack with no layer, for an unknown cause. So the zero of these shifts is unsure by about that much, and those from the blank were mostly more negative than the measured ones.", "threshold_shift_of_all_cells_V": {"mean": -0.529, "standard_error": 0.073, "cells": 125, "mean_from_the_stack_with_no_layer": -0.262}, "r2SCAN": {"vacuum_step_hafnia_less_silica_eV": -1.976, "slab_gap_eV": 3.284, "highest_filled_state_shares": {"Si": 0.05, "O": 0.95, "Hf": 0.0, "Tm": 0.0, "Po": 0.0}, "lowest_empty_state_shares": {"Si": 0.0, "O": 0.4, "Hf": 0.59, "Tm": 0.0, "Po": 0.01}, "threshold_shift_V": 0.496, "largest_force_left_eV_per_angstrom": 0.727, "dopants": {"Po": {"effective_coordination_number": 3.02, "oxygen_bond_angstrom": 2.027, "share_of_its_oxygens_on_Si": 0.33, "share_of_its_oxygens_on_Hf": 0.5}, "Tm": {"effective_coordination_number": 5.5, "oxygen_bond_angstrom": 2.242, "share_of_its_oxygens_on_Si": 0.62, "share_of_its_oxygens_on_Hf": 0.38}}, "Si_O_Si_bridges": 38, "oxygens_on_one_Si": 20, "O_O_bonds": 0}, "structure_from_the_learned_potentials": {"cell_angstrom": [10.5, 10.5, 29.0], "elements": "Si O Si O O O O O O Si O O Si O O O Si O O O Si O O O Si O O O O O Si O Si Si Si Si Si Si O O O O O Si Si O O O Si O O Si O Si Si O O Si O Si O O O O Si O O O O O Si O O Hf O O O O O O O O Hf Hf O Hf O O Hf O O O O O O O O O Hf Hf Hf Hf Hf Hf Hf O Hf O O O O O Hf Hf Hf Hf O O O Hf O O O Hf O O O Hf O O O O O Hf Hf O O O O Hf O Hf O O O O O Tm O O O O Tm O Tm O O Tm Tm Tm O Po Po O O", "tags": "001010011000010001111111000001010000111000110110110101100110010001101110211221221112112121212112221212111221111211212211222211222212122112121221111111111111111111111", "positions_angstrom": [[4.132, 8.754, 5.829], [2.688, 8.373, 5.127], [2.758, 1.635, 15.121], [7.721, 10.191, 6.19], [8.361, 7.789, 13.575], [3.812, 10.216, 6.437], [1.936, 1.716, 5.947], [4.1, 2.931, 10.119], [2.797, 0.599, 13.824], [5.612, 3.394, 6.541], [0.353, 2.418, 8.037], [10.269, 0.332, 6.543], [8.254, 7.881, 8.364], [9.559, 2.778, 10.23], [8.756, 3.938, 7.799], [3.432, 5.638, 8.247], [9.342, 2.672, 8.631], [1.683, 3.278, 10.039], [10.386, 4.936, 11.273], [6.316, 1.511, 10.186], [4.313, 8.473, 10.946], [6.482, 3.09, 13.451], [7.186, 10.023, 12.109], [1.285, 6.437, 9.759], [0.407, 1.832, 6.499], [3.043, 1.366, 8.217], [9.001, 9.326, 8.347], [4.945, 4.82, 6.118], [0.233, 7.231, 5.448], [5.289, 9.626, 10.382], [9.237, 6.753, 5.887], [3.391, 7.932, 9.763], [8.638, 3.799, 6.172], [2.546, 6.866, 8.872], [3.883, 5.871, 6.692], [1.753, 7.31, 5.974], [0.791, 6.28, 11.298], [6.04, 0.301, 11.246], [2.605, 1.04, 10.878], [9.83, 2.774, 5.672], [2.514, 5.866, 5.797], [5.71, 3.415, 8.145], [0.916, 2.86, 12.467], [4.225, 6.951, 16.141], [7.04, 8.724, 5.971], [4.5, 4.563, 12.601], [7.022, 10.072, 18.122], [8.46, 1.379, 8.153], [5.68, 2.974, 9.748], [1.266, 1.882, 15.677], [4.424, 7.41, 6.717], [10.032, 7.996, 13.336], [5.634, 8.903, 5.167], [6.11, 4.36, 12.413], [0.365, 3.403, 11.048], [9.16, 6.843, 7.51], [8.917, 5.226, 5.459], [2.74, 2.039, 9.668], [7.95, 7.356, 9.814], [3.354, 1.25, 6.648], [6.888, 8.104, 7.493], [10.287, 7.488, 11.793], [7.098, 3.296, 5.876], [4.581, 2.198, 6.137], [8.854, 0.055, 7.303], [7.292, 3.427, 18.302], [4.905, 0.838, 12.355], [1.863, 7.658, 7.594], [7.391, 8.887, 15.931], [5.169, 7.267, 11.616], [4.105, 10.248, 13.325], [8.114, 7.74, 5.224], [9.18, 1.52, 23.819], [5.528, 10.053, 16.568], [5.313, 6.664, 14.924], [6.371, 1.518, 23.869], [9.181, 5.022, 23.816], [9.553, 2.996, 17.241], [1.441, 3.269, 22.057], [3.936, 8.519, 23.82], [9.712, 5.665, 16.463], [10.12, 8.483, 16.592], [3.342, 4.825, 18.588], [10.475, 10.267, 23.445], [10.066, 1.724, 19.761], [6.1, 3.464, 19.861], [3.931, 1.525, 23.815], [4.705, 0.246, 18.527], [7.809, 1.52, 22.346], [7.228, 6.672, 17.9], [3.972, 6.768, 21.86], [7.508, 8.518, 20.203], [9.187, 8.521, 23.819], [6.568, 1.367, 16.021], [2.789, 6.977, 15.349], [3.928, 5.023, 23.82], [6.37, 5.018, 23.87], [3.966, 3.276, 21.86], [8.672, 5.014, 18.075], [5.225, 6.769, 23.446], [8.538, 8.537, 17.809], [2.56, 5.02, 22.344], [0.817, 3.213, 19.934], [0.714, 6.638, 19.783], [6.299, 6.823, 19.754], [6.691, 3.27, 22.056], [10.478, 6.769, 23.441], [7.473, 5.066, 20.231], [8.991, 1.458, 14.853], [2.12, 5.02, 20.284], [2.195, 1.496, 20.266], [9.217, 3.268, 21.862], [0.738, 6.966, 16.241], [3.092, 1.408, 18.309], [7.808, 5.02, 22.345], [5.977, 9.99, 19.913], [9.22, 10.268, 21.862], [1.122, 5.02, 23.867], [9.55, 7.041, 18.819], [0.655, 10.361, 19.786], [1.121, 1.518, 23.873], [6.378, 8.521, 23.871], [6.695, 10.268, 22.053], [5.221, 3.27, 23.443], [7.0, 5.644, 12.867], [6.979, 1.515, 20.177], [6.696, 6.771, 22.059], [5.228, 10.268, 23.444], [1.444, 10.27, 22.057], [3.971, 10.266, 21.862], [5.0, 8.295, 19.811], [9.221, 6.771, 21.859], [4.297, 5.617, 17.06], [2.564, 8.521, 22.346], [2.557, 1.52, 22.346], [1.692, 0.048, 18.187], [10.127, 4.715, 19.46], [1.447, 6.771, 22.051], [9.484, 10.024, 18.74], [10.471, 3.268, 23.446], [1.754, 6.34, 18.064], [7.813, 8.52, 22.347], [1.128, 8.518, 23.868], [1.339, 8.49, 20.238], [3.688, 1.048, 16.326], [3.599, 8.986, 12.385], [0.282, 6.971, 14.308], [7.298, 7.508, 11.699], [10.107, 9.558, 13.605], [4.958, 5.266, 19.758], [2.083, 6.164, 12.221], [3.463, 2.938, 14.491], [3.796, 6.502, 13.233], [1.979, 3.261, 18.273], [8.397, 1.449, 18.397], [7.541, 4.464, 15.733], [5.07, 9.827, 14.529], [3.066, 2.636, 12.331], [8.192, 10.122, 14.164], [7.42, 6.566, 15.099], [4.471, 3.028, 18.713], [10.069, 3.033, 15.274], [5.924, 3.213, 15.456], [4.603, 8.325, 16.886], [6.377, 3.999, 10.817]]}, "structure_after_r2SCAN": {"cell_angstrom": [10.5, 10.5, 29.0], "elements": "Si O Si O O O O O O Si O O Si O O O Si O O O Si O O O Si O O O O O Si O Si Si Si Si Si Si O O O O O Si Si O O O Si O O Si O Si Si O O Si O Si O O O O Si O O O O O Si O O Hf O O O O O O O O Hf Hf O Hf O O Hf O O O O O O O O O Hf Hf Hf Hf Hf Hf Hf O Hf O O O O O Hf Hf Hf Hf O O O Hf O O O Hf O O O Hf O O O O O Hf Hf O O O O Hf O Hf O O O O O Tm O O O O Tm O Tm O O Tm Tm Tm O Po Po O O", "tags": "001010011000010001111111000001010000111000110110110101100110010001101110211221221112112121212112221212111221111211212211222211222212122112121221111111111111111111111", "positions_angstrom": [[4.132, 8.754, 5.829], [2.688, 8.373, 5.127], [2.649, 1.895, 14.863], [7.721, 10.191, 6.19], [8.605, 7.823, 13.256], [3.812, 10.216, 6.437], [1.936, 1.716, 5.947], [4.029, 3.094, 10.048], [2.707, 0.928, 13.564], [5.612, 3.394, 6.541], [0.353, 2.418, 8.037], [10.269, 0.332, 6.543], [8.254, 7.881, 8.364], [9.422, 2.629, 10.234], [8.756, 3.938, 7.799], [3.432, 5.638, 8.247], [9.342, 2.672, 8.631], [1.555, 3.21, 10.135], [10.186, 4.848, 11.129], [6.277, 1.571, 10.107], [4.209, 8.598, 10.878], [6.459, 3.28, 13.412], [7.278, 10.107, 11.989], [1.383, 6.176, 9.697], [0.407, 1.832, 6.499], [3.043, 1.366, 8.217], [9.001, 9.326, 8.347], [4.945, 4.82, 6.118], [0.233, 7.231, 5.448], [5.364, 9.616, 10.36], [9.237, 6.753, 5.887], [3.295, 8.021, 9.715], [8.638, 3.799, 6.172], [2.546, 6.866, 8.872], [3.883, 5.871, 6.692], [1.753, 7.31, 5.974], [0.828, 5.98, 11.186], [6.073, 0.372, 11.185], [2.7, 1.165, 10.969], [9.83, 2.774, 5.672], [2.514, 5.866, 5.797], [5.71, 3.415, 8.145], [0.595, 2.825, 12.52], [4.254, 7.072, 15.905], [7.04, 8.724, 5.971], [4.52, 4.771, 12.554], [6.952, 10.138, 17.743], [8.46, 1.379, 8.153], [5.632, 3.04, 9.729], [1.16, 1.897, 15.512], [4.424, 7.41, 6.717], [10.268, 8.048, 12.987], [5.634, 8.903, 5.167], [6.105, 4.512, 12.35], [0.154, 3.297, 11.05], [9.16, 6.843, 7.51], [8.917, 5.226, 5.459], [2.74, 2.05, 9.681], [7.944, 7.359, 9.82], [3.354, 1.25, 6.648], [6.888, 8.104, 7.493], [10.672, 7.413, 11.551], [7.098, 3.296, 5.876], [4.581, 2.198, 6.137], [8.854, 0.055, 7.303], [7.146, 3.554, 17.822], [4.985, 0.914, 12.266], [1.863, 7.658, 7.594], [7.21, 9.023, 15.497], [4.975, 7.374, 11.614], [3.908, 10.467, 13.072], [8.114, 7.74, 5.224], [9.134, 1.604, 23.357], [5.447, 10.159, 16.187], [5.254, 6.804, 14.616], [6.325, 1.601, 23.407], [9.135, 5.106, 23.355], [9.481, 3.179, 16.858], [1.395, 3.353, 21.596], [3.89, 8.602, 23.358], [9.749, 5.752, 15.943], [9.778, 8.666, 15.837], [3.294, 4.899, 18.19], [10.429, 10.351, 22.984], [9.98, 1.813, 19.286], [6.039, 3.558, 19.442], [3.885, 1.609, 23.353], [4.618, 0.334, 18.184], [7.762, 1.603, 21.884], [7.266, 6.788, 17.477], [3.926, 6.852, 21.398], [7.515, 8.563, 19.743], [9.141, 8.604, 23.358], [6.606, 1.534, 15.921], [2.778, 7.142, 15.217], [3.882, 5.106, 23.359], [6.324, 5.102, 23.409], [3.92, 3.36, 21.398], [8.646, 5.078, 17.532], [5.179, 6.853, 22.984], [8.43, 8.673, 17.339], [2.514, 5.104, 21.882], [0.696, 3.314, 19.475], [0.71, 6.734, 19.343], [6.263, 6.901, 19.32], [6.645, 3.353, 21.595], [10.432, 6.853, 22.98], [7.433, 5.155, 19.78], [9.01, 1.542, 14.61], [2.059, 5.1, 19.852], [2.084, 1.593, 19.824], [9.171, 3.352, 21.401], [0.625, 7.192, 15.992], [3.026, 1.499, 17.928], [7.762, 5.103, 21.884], [5.924, 10.071, 19.502], [9.174, 10.351, 21.4], [1.075, 5.104, 23.406], [9.774, 7.26, 18.083], [0.578, 10.456, 19.313], [1.075, 1.602, 23.411], [6.331, 8.604, 23.41], [6.648, 10.352, 21.592], [5.174, 3.353, 22.982], [7.001, 5.82, 12.723], [6.943, 1.617, 19.722], [6.65, 6.854, 21.598], [5.182, 10.351, 22.982], [1.398, 10.353, 21.596], [3.925, 10.35, 21.401], [4.977, 8.373, 19.502], [9.175, 6.854, 21.398], [4.376, 5.676, 16.732], [2.517, 8.604, 21.884], [2.511, 1.604, 21.885], [1.687, 0.066, 17.757], [10.062, 4.88, 19.014], [1.401, 6.855, 21.59], [9.466, 10.144, 18.181], [10.425, 3.352, 22.984], [1.803, 6.449, 17.681], [7.767, 8.603, 21.885], [1.082, 8.602, 23.407], [1.282, 8.595, 19.812], [3.702, 1.33, 15.975], [3.362, 9.191, 12.167], [0.633, 7.155, 14.004], [7.125, 7.757, 11.592], [10.346, 9.628, 13.086], [4.904, 5.347, 19.379], [2.045, 5.396, 12.106], [3.077, 3.35, 14.352], [3.533, 6.599, 13.141], [1.911, 3.362, 17.854], [8.276, 1.546, 17.853], [7.49, 4.69, 15.541], [4.73, 9.865, 14.319], [2.824, 3.272, 12.189], [8.521, 10.118, 13.92], [7.402, 6.725, 14.761], [4.414, 3.105, 18.324], [10.132, 3.093, 14.899], [5.943, 3.388, 15.417], [4.673, 8.39, 16.719], [6.343, 4.066, 10.781]]}, "notes_on_the_results": {"known_limit": "Where our DFT code holds a lanthanide's 4f shell in the core, it uses pslibrary's PAW files with an added f projector. That projector was set by agreement with VASP, so a repeat in VASP isn't wholly independent. "}, "run_times": ["melt and quench of 2 cells with the learned potential PET-MAD, 64 runs (165 atoms): 2,279 to 7,648 s each on 4 vCPUs (AMD EPYC, Intel Xeon).", "r²SCAN relaxation in our DFT code, 127 runs (165 atoms): 363 to 1,879 s each on 16 vCPUs (AMD EPYC, Intel Xeon).", "HSE06 single point in our DFT code, 4 runs (165 atoms): 775 to 1,304 s each on 16 vCPUs (AMD EPYC, Intel Xeon)."]}